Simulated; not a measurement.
{"formula": "La2NiPd3Al2", "space_group": "P3m1", "property": "relaxed structure and formation energy", "method": {"name": "r²SCAN", "program": "dft", "known_error": "On alloys and other crystals with few anions or none in our tests, it missed measured formation enthalpies by 0.05 eV per atom and volumes by 1.5% on average. Its competing phases and elements may have used any of our builds. Put on one zero, their energies agreed within 0.13 meV per atom in nine of ten, but about one magnetic run in fifty ended in another state."}, "notes": ["A learned potential took the relaxation's first steps, and DFT finished it. No distortion of lower symmetry was looked for, except any that an order of spins or orbitals brings, so the crystal may be unstable against one.", "The hull is built from a list of measured and predicted phases of these elements, in the same method. Most of those were relaxed by a learned potential and then loosely by DFT, which in a few left the potential's cell as it was.", "In our tests the cohesive energies of 22 transition metals missed by 0.4 eV per atom on average, and a compound carries its elements' errors in proportion.", "The states at the Fermi level are averaged over about 0.1 eV.", "A label such as La1 counts that element's sites, in the structure's order.", "Our list of phases has no other structure of this formula, so none was compared."], "structure": {"cell": {"a": 4.356, "c": 9.878}, "sites": [["La", "1a", 0, 0, 0], ["La", "1b", "1/3", "2/3", 0.4868], ["Ni", "1a", 0, 0, 0.2935], ["Pd", "1a", 0, 0, 0.6805], ["Pd", "1b", "1/3", "2/3", 0.1857], ["Pd", "1b", "1/3", "2/3", 0.8087], ["Al", "1c", "2/3", "1/3", 0.2507], ["Al", "1c", "2/3", "1/3", 0.7437]], "relaxed_in": "r²SCAN", "before_relaxation": {"source": "a calculated one from the Open Quantum Materials Database", "space_group": "P3m1", "cell": {"a": 4.388, "c": 9.79}, "sites": [["La", "1a", 0, 0, 0], ["La", "1b", "1/3", "2/3", 0.4876], ["Ni", "1a", 0, 0, 0.3012], ["Pd", "1a", 0, 0, 0.6761], ["Pd", "1b", "1/3", "2/3", 0.1828], ["Pd", "1b", "1/3", "2/3", 0.8123], ["Al", "1c", "2/3", "1/3", 0.2504], ["Al", "1c", "2/3", "1/3", 0.7441]]}}, "values": {"formation_energy_eV_per_atom": -0.787, "energy_above_hull_meV_per_atom": 46, "cohesive_energy_eV_per_atom": 4.79, "band_gap_eV": 0.0, "states_at_fermi_level_per_eV_per_atom": 0.54, "unenhanced_sommerfeld_coefficient_mJ_per_K2_per_mol_of_atoms": 1.27, "density_g_per_cm3": 7.26, "volume_Å3_per_atom": 20.29, "magnetic_order": "none", "dimensions_of_bonding": 3, "is_polar": true, "nearest_neighbours_Å": {"Ni–Al": 2.55, "Pd–Al": 2.59, "La–Ni": 2.9, "La–Pd": 2.97}, "neighbours": {"La1": "1 Ni at 2.90 Å, 7 Pd (3 at 3.11, 3 at 3.15 and 1 at 3.16 Å) and 6 Al (3 at 3.53 and 3 at 3.57 Å)", "La2": "5 Pd (1 at 2.97, 3 at 3.16 and 1 at 3.18 Å), 3 Ni at 3.16 Å and 6 Al (3 at 3.43 and 3 at 3.57 Å)", "Ni": "3 Al at 2.55 Å, 3 Pd at 2.73 Å and 4 La (1 at 2.90 and 3 at 3.16 Å)", "Pd1 and Pd3": "3 Al at 2.59 to 2.60 Å, 3 Pd at 2.82 Å and 4 La at 3.15 to 3.18 Å", "Pd2": "3 Al at 2.60 Å, 3 Ni at 2.73 Å and 4 La (1 at 2.97 and 3 at 3.11 Å)", "Al1": "3 Ni at 2.55 Å, 3 Pd at 2.60 Å and 6 La (3 at 3.43 and 3 at 3.53 Å) [distorted icosahedron]", "Al2": "6 Pd (3 at 2.59 and 3 at 2.60 Å) and 6 La at 3.57 Å [distorted icosahedron]"}, "lowest_mixture_of_other_formulas": [{"formula": "LaPd2Al", "space_group": "Pnma", "share_of_atoms": 0.5, "formation_energy_eV_per_atom": -0.905, "structure_is_by_analogy": true}, {"formula": "NiAl", "space_group": "Pm-3m", "share_of_atoms": 0.25, "formation_energy_eV_per_atom": -0.676, "structure_is_from": "the Materials Project"}, {"formula": "LaPd", "space_group": "Cmcm", "share_of_atoms": 0.25, "formation_energy_eV_per_atom": -0.844, "structure_is_from": "the Materials Project"}], "energy_above_that_mixture_meV_per_atom": 46}, "notes_on_the_results": {"notes": ["The formation energy is relative to double hcp La, ferromagnetic fcc Ni, fcc Pd (ferromagnetic in r²SCAN, unlike the real metal; the moments lower that metal by about 10 meV per Pd atom) and fcc Al.", "No lower state came from starting with parallel spins."]}, "run_times": {"relaxation_and_ground_state": ["The learned potential PET-OMat, first guess at the structure, which DFT may not use (8 atoms): 9 s on 4 vCPUs (AMD EPYC).", "r²SCAN single point, 5 runs (8 atoms): from 10 s (243 k-points, light settings) to 21 s (576 k-points) on 4 vCPUs (AMD EPYC), summing to 83 s.", "r²SCAN relaxation (8 atoms, 243 k-points, 5 steps): 26 s on 4 vCPUs (AMD EPYC).", "r²SCAN single point with band energies (8 atoms, 324 k-points, bands at 191 k-points): 15 s on 16 vCPUs (AMD EPYC).", "Together these used 12 vCPU-minutes."]}}